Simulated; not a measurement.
{"formula": "Pt6Cu5Si", "space_group": "Cmmm", "property": "electric field gradients and quadrupole couplings", "method": {"name": "r²SCAN", "program": "dft", "known_error": "These runs use's own PAW data, which differ from the ground state's."}, "notes": ["The gradients are for atoms at rest. Vzz is the tensor's principal value of largest size. A coupling is the size of eQVzz/h, for the isotope's tabulated quadrupole moment Q (Stone, IAEA, INDC(NDS)-0833, 2021). A site's number counts its element's sites in the structure's order.", "Spin–orbit coupling is left out, which can move the gradients at and beside Pt. In our tests it moved some heavy elements' by next to nothing, and Bi's in Bi₂Se₃ by over half."], "caution": "Some of these results are doubtful; see the notes after them.", "structure": {"cell": {"a": 3.976, "b": 11.93, "c": 6.788}, "sites": [["Pt", "4k", 0, 0, 0.2721], ["Pt", "8n", 0, 0.3369, 0.252], ["Cu", "2b", 0.5, 0, 0], ["Cu", "4i", 0, 0.1645, 0], ["Cu", "4j", 0, 0.1761, 0.5], ["Si", "2c", 0.5, 0, 0.5]], "relaxed_in": "r²SCAN", "starting_structure": "a calculated one from the Alexandria database"}, "values": {"sites": {"Pt1": {"Vzz_1e21_V_per_m2": -12.1, "asymmetry": 0.97}, "Pt2": {"Vzz_1e21_V_per_m2": 10.4, "asymmetry": 0.41, "Vzz_axis": "at 72° to its shortest bond (to Cu)"}, "Cu1": {"Vzz_1e21_V_per_m2": -1.25, "asymmetry": 0.58, "isotope": "63Cu", "quadrupole_coupling_size_MHz": 6.64, "highest_NQR_line_MHz": 3.5}, "Cu2": {"Vzz_1e21_V_per_m2": 0.66, "asymmetry": 0.42, "isotope": "63Cu", "quadrupole_coupling_size_MHz": 3.53, "highest_NQR_line_MHz": 1.82}, "Cu3": {"Vzz_1e21_V_per_m2": -0.69, "asymmetry": 0.09, "isotope": "63Cu", "quadrupole_coupling_size_MHz": 3.67, "highest_NQR_line_MHz": 1.84}, "Si": {"Vzz_1e21_V_per_m2": 1.24, "asymmetry": 0.77}}}, "ground_state": {"method": "r²SCAN", "program": "dft", "energy_above_hull_meV_per_atom": 11, "magnetic_order": "none"}, "notes_on_the_results": {"notes": ["By Löwdin's projections in the DFT code, Pt1's d orbitals hold 9.11 electrons, and dxy + dx²−y² − (dxz + dyz)/2 − dz² is −0.04, with z along the axis of Vzz; Pt2's d orbitals hold 9.16 electrons, and dxy + dx²−y² − (dxz + dyz)/2 − dz² is −0.02, with z along the axis of Vzz. These counts move charge from anions to cations, so they compare only between sites with like neighbours, and to about 0.03 electron. A positive imbalance makes Vzz more positive, but uneven p orbitals, which aren't counted, often outweigh it.", "The gradient at Pt1 and Pt2 is what is left of large parts that cancel.", "At Cu1, Cu2, Cu3 and Si, a coarser mesh of k-points may change the gradient by up to a quarter, or by 0.04 × 10²¹ V/m² where it is small.", "We haven't compared a gradient at Pt1 and Pt2 with measurement, so the known error doesn't cover it.", "Where the asymmetry is near 1, Vzz's sign and axis say little.", "The remaining notes are on the crystal's structure and ground state.", "The crystal lies 11 meV per atom above another structure of this formula, one built by analogy with a form of Pt₆Cu₅Sn, in space group Immm."]}, "run_times": {"this_property": ["r²SCAN single point with electric field gradients (12 atoms, 1,152 k-points): 2.0 min on 4 vCPUs (Intel Xeon).", "r²SCAN single point with electric field gradients on a coarser k-mesh as a check (12 atoms, 540 k-points): 49 s on 4 vCPUs (Intel Xeon).", "r²SCAN single point (12 atoms, 540 k-points): 67 s on 4 vCPUs (AMD EPYC).", "Together these used 16 vCPU-minutes."]}}